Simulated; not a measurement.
{"formula": "RbBa2ReO6", "space_group": "P2_1/c", "property": "electric field gradients and quadrupole couplings", "method": {"name": "r²SCAN", "program": "dft", "known_error": "In our tests on 74 crystals, 83 quadrupole couplings of various elements lay typically 10% from the measured ones, and within 25% four times in five, though small ones can be far off."}, "notes": ["The gradients are for atoms at rest. Vzz is the tensor's principal value of largest size. A coupling is the size of eQVzz/h, for the isotope's tabulated quadrupole moment Q (Stone, IAEA, INDC(NDS)-0833, 2021). A site's number counts its element's sites in the structure's order. The gradients are calculated with harder PAW data than usual, which can change the gradients at elements other than Re by about a tenth.", "Spin–orbit coupling is left out, which can move the gradients at and beside Re. In our tests it moved some heavy elements' by next to nothing, and Bi's in Bi₂Se₃ by over half.", "The remaining notes are on the crystal's structure and ground state.", "The gap in r²SCAN is typically 20 to 30% too narrow, by our tests."], "caution": "Some of these results are doubtful; see the notes after them.", "structure": {"cell": {"a": 6.047, "b": 6.517, "c": 10.525, "beta": 124.11}, "sites": [["Rb", "2a", 0, 0, 0], ["Ba", "4e", 0.2269, 0.0538, 0.7423], ["Re", "2d", 0.5, 0, 0.5], ["O", "4e", 0.206, 0.1528, 0.4641], ["O", "4e", 0.2825, 0.7367, 0.9239], ["O", "4e", 0.4069, 0.064, 0.3014]], "relaxed_in": "r²SCAN", "starting_structure": "a calculated one from the Alexandria database"}, "values": {"sites": {"Rb": {"Vzz_1e21_V_per_m2": -4.59, "asymmetry": 0.75, "isotope": "87Rb", "quadrupole_coupling_size_MHz": 14.8, "highest_NQR_line_MHz": 8.08}, "Ba": {"Vzz_1e21_V_per_m2": -9.09, "asymmetry": 0.76, "isotope": "137Ba", "quadrupole_coupling_size_MHz": 51.9, "highest_NQR_line_MHz": 28.3}, "Re": {"Vzz_1e21_V_per_m2": 1.96, "asymmetry": 0.39, "Vzz_axis": "at 73° to its shortest bond (to O)", "isotope": "187Re", "quadrupole_coupling_size_MHz": 92.1, "highest_NQR_line_MHz": 26.9}, "O1": {"Vzz_1e21_V_per_m2": -1.05, "asymmetry": 0.44, "isotope": "17O", "quadrupole_coupling_size_MHz": 0.648, "highest_NQR_line_MHz": 0.188}, "O2": {"Vzz_1e21_V_per_m2": -1.44, "asymmetry": 0.98, "isotope": "17O", "quadrupole_coupling_size_MHz": 0.892, "highest_NQR_line_MHz": 0.237}, "O3": {"Vzz_1e21_V_per_m2": 1.31, "asymmetry": 0.69, "isotope": "17O", "quadrupole_coupling_size_MHz": 0.813, "highest_NQR_line_MHz": 0.226}}}, "ground_state": {"method": "r²SCAN", "program": "dft", "energy_above_hull_meV_per_atom": 7, "magnetic_order": "none"}, "notes_on_the_results": {"notes": ["By Löwdin's projections, Re's d orbitals hold 4.48 electrons, and dxy + dx²−y² − (dxz + dyz)/2 − dz² is −0.01, with z along the axis of Vzz. These counts move charge from anions to cations, so they compare only between sites with like neighbours, and to about 0.03 electron. A positive imbalance makes Vzz more positive, but uneven p orbitals, which aren't counted, often outweigh it.", "Where the asymmetry is near 1, Vzz's sign and axis say little."]}, "run_times": {"this_property": ["r²SCAN single point with electric field gradients (20 atoms, 120 k-points, 800 eV cutoff): 53 s on 16 vCPUs (Intel Xeon).", "r²SCAN single point (20 atoms, 120 k-points): 19 s on 16 vCPUs (Intel Xeon).", "Together these used 19 vCPU-minutes."]}}